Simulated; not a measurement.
{"formula": "CuAsF5", "space_group": "C2/c", "property": "Bader charges", "method": {"name": "r²SCAN+U+rVV10 (U = 3 eV on Cu), with Bader's analysis of the density", "program": "our DFT code", "known_error": "In our tests on over 100 crystals, our DFT code's and VASP's mean charges of an element differed by 0.01 e in the median, and by about 0.3 e at most, in perchlorates, where our DFT code's match a calculation with all the electrons."}, "notes": ["A Bader charge is not an oxidation state: in a salt it's usually smaller, and in an alloy it also counts how the atoms share the space.", "Our own script averages the atoms' charges, and gives any maximum of the density on a bond between two like atoms of a non-metal or metalloid to those atoms.", "The remaining notes are on the crystal's structure and ground state.", "In our tests on five chlorides and bromides, the gap in r²SCAN with a U was up to 1.5 eV too narrow. We have tested no fluoride, whose gap may be several eV too narrow.", "r²SCAN+U+rVV10 can choose the wrong magnetic order, or give one to a crystal that really has none."], "structure": {"cell": {"a": 6.721, "b": 7.648, "c": 7.16, "beta": 100.68}, "sites": [["Cu", "4a", 0, 0, 0], ["As", "4e", 0, 0.4387, 0.25], ["F", "4e", 0, 0.9278, 0.25], ["F", "8f", 0.1186, 0.2769, 0.1364], ["F", "8f", 0.2232, 0.421, 0.475]], "relaxed_in": "r²SCAN+U+rVV10 (U = 3 eV on Cu)", "starting_structure": "a calculated one from the Alexandria database"}, "values": {"mean_charges_e": {"Cu": 1.46, "As": 2.09, "F": -0.71}, "mean_basin_volumes_Å3": {"Cu": 9.4, "As": 14.7, "F": 13.3}}, "ground_state": {"method": "r²SCAN+U+rVV10", "program": "our DFT code", "energy_above_hull_meV_per_atom": 61, "magnetic_order": "antiferromagnetic"}, "run_times": {"this_property": ["Our DFT code, r²SCAN+U+rVV10 single point with Bader charges (14 atoms, 240 k-points, spin-polarised): 55 s on 16 vCPUs (AMD EPYC)."]}}